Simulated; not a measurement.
{"formula": "La4GeBiS2", "space_group": "P2/m", "property": "relaxed structure and formation energy", "method": {"name": "r²SCAN+rVV10", "program": "dft"}, "notes": ["A learned potential took the relaxation's first steps, and DFT finished it. No distortion of lower symmetry was looked for, except any that an order of spins or orbitals brings, so the crystal may be unstable against one.", "The values with spin–orbit coupling rest on a further run, with no atom moved. All the others leave it out.", "The hull is built from a list of measured and predicted phases of these elements, in the same method. Most of those were relaxed by a learned potential and then loosely by DFT, which in a few left the potential's cell as it was.", "Without spin–orbit coupling, which lowers free atoms of Tl, Pb, Bi and Po, the cohesive energy is too high.", "The states at the Fermi level are averaged over about 0.1 eV.", "A label such as La1 counts that element's sites, in the structure's order.", "Our list of phases has no other structure of this formula, so none was compared."], "structure": {"cell": {"a": 7.466, "b": 4.384, "c": 7.646, "beta": 109.76}, "sites": [["La", "2m", 0.2633, 0, 0.7668], ["La", "2n", 0.256, 0.5, 0.2415], ["Ge", "1a", 0, 0, 0], ["Bi", "1f", 0, 0.5, 0.5], ["S", "1e", 0.5, 0.5, 0], ["S", "1g", 0.5, 0, 0.5]], "relaxed_in": "r²SCAN+rVV10", "before_relaxation": {"source": "a calculated one from the Alexandria database", "space_group": "P2/m", "cell": {"a": 7.495, "b": 4.392, "c": 7.665, "beta": 109.69}, "sites": [["La", "2m", 0.2654, 0, 0.7677], ["La", "2n", 0.2575, 0.5, 0.2421], ["Ge", "1a", 0, 0, 0], ["Bi", "1f", 0, 0.5, 0.5], ["S", "1e", 0.5, 0.5, 0], ["S", "1g", 0.5, 0, 0.5]]}}, "values": {"formation_energy_eV_per_atom": -1.769, "energy_above_hull_meV_per_atom": 72, "cohesive_energy_eV_per_atom": 5.48, "band_gap_eV": 0.0, "states_at_fermi_level_per_eV_per_atom": 0.31, "unenhanced_sommerfeld_coefficient_mJ_per_K2_per_mol_of_atoms": 0.73, "density_g_per_cm3": 6.35, "volume_Å3_per_atom": 29.44, "magnetic_order": "none", "formation_energy_with_spin_orbit_eV_per_atom": -1.768, "band_gap_with_spin_orbit_eV": 0.0, "states_at_fermi_level_with_spin_orbit_per_eV_per_atom": 0.32, "dimensions_of_bonding": 3, "is_polar": false, "nearest_neighbours_Å": {"La–S": 3.0, "La–Ge": 3.07, "La–Bi": 3.18}, "neighbours": {"La1": "3 S (2 at 3.00 and 1 at 3.12 Å), 1 Ge at 3.07 Å and 2 Bi at 3.18 Å", "La2": "3 S (1 at 3.00 and 2 at 3.10 Å), 2 Ge at 3.08 Å and 1 Bi at 3.18 Å", "Ge": "6 La (2 at 3.07 and 4 at 3.08 Å) [octahedron]", "Bi": "6 La at 3.18 Å [octahedron]", "S1": "6 La at 3.00 Å [SLa₆ octahedron, angles 86 to 94°]", "S2": "6 La (4 at 3.10 and 2 at 3.12 Å) [SLa₆ octahedron, angles 86 to 94°]"}, "lowest_mixture_of_other_formulas": [{"formula": "La3GeS2", "space_group": "Immm", "share_of_atoms": 0.75, "formation_energy_eV_per_atom": -2.019, "structure_is_by_analogy": true}, {"formula": "LaBi", "space_group": "Fm-3m", "share_of_atoms": 0.25, "formation_energy_eV_per_atom": -1.305, "structure_is_from": "the Materials Project"}], "energy_above_that_mixture_meV_per_atom": 72}, "notes_on_the_results": {"notes": ["Through its 3 S, each La shares edges with 3 La, and corners with 9 La (La–S–La 90 to 180°). That count leaves out Ge and Bi.", "The formation energy is relative to double hcp La, diamond Ge, rhombohedral Bi and orthorhombic S₈.", "No lower state came from starting with parallel spins."], "on_the_method": {"known_error": "On compounds with a large volume per atom in our tests, it missed measured formation enthalpies by 0.06 eV per atom and volumes by 1.7% on average. Its competing phases and elements may have used any of our builds. Put on one zero, their energies agreed within 0.13 meV per atom in nine of ten, but about one magnetic run in fifty ended in another state."}}, "run_times": {"relaxation_and_ground_state": ["The learned potential PET-MAD, first guess at the structure, which DFT may not use (8 atoms): 11 s on 4 vCPUs (AMD EPYC).", "r²SCAN+rVV10 single point, 2 runs (8 atoms): 12 s (128 k-points, light settings) and 14 s (48 k-points, spin-polarised) on 4 vCPUs (AMD EPYC).", "r²SCAN+rVV10 single point, 3 runs (8 atoms): from 10 s to 10 s (both of those: 128 k-points, spin-polarised, light settings) on 16 vCPUs (AMD EPYC), summing to 30 s.", "r²SCAN+rVV10 relaxation (8 atoms, 168 k-points, 4 steps): 8 s on 16 vCPUs (AMD EPYC).", "r²SCAN+rVV10 single point with band energies (8 atoms, 200 k-points, bands at 295 k-points): 8 s on 16 vCPUs (AMD EPYC).", "r²SCAN+rVV10 single point with density of states (8 atoms, 80 k-points, 640-point k-mesh for the density of states): 15 s on 16 vCPUs (AMD EPYC).", "r²SCAN+rVV10+SOC single point with density of states (8 atoms, 80 k-points, 640-point k-mesh for the density of states): 65 s on 16 vCPUs (AMD EPYC).", "Together these used 36 vCPU-minutes."]}}